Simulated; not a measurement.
{"formula": "TlU(AsO4)2", "space_group": "P-3m1", "property": "magnetic ordering temperature, exchange couplings and magnons", "method": {"name": "r²SCAN+U (U = 1 eV on uranium) fit to collinear orders' energies, with a classical Monte Carlo", "program": "The DFT code and UppASD 6.0.2", "known_error": "Our tests had too few crystals with such spins to give its error."}, "notes": ["These values belong to the calculated collinear order, which may well not be the real one, and another order would have others.", "The couplings are from the energies of collinear orders, with the relaxed crystal held. 6 runs were made, in cells of up to 24 atoms. The k-meshes have 24 to 36 points.", "The Curie–Weiss temperature is much rougher than an ordering temperature, and can have the wrong sign where couplings compete.", "With the same couplings, quantum spins S would have mean-field and Curie–Weiss temperatures (S + 1)/S times as large as these classical ones.", "With a U the couplings and magnons may still be too strong. Classical spins order too low, which can hide that in the temperature.", "The remaining notes are on the crystal's structure and ground state.", "The ground state's moments on uranium are the spins alone, without the orbital moments that spin–orbit coupling brings. The real moments on uranium, and their order, may be quite different, or they may vanish.", "In our tests on UO₂, CeO₂ and CeF₃, the gap in r²SCAN+U was about 1 to 3 eV too narrow (against the measured gaps in Chen and Kaltsoyannis, J. Phys. Chem. C 126, 11426, 2022; Lukens et al., Chemical Science, 2023; and Itoh et al., Journal of Luminescence, 2009).", "With spin–orbit coupling a gap in r²SCAN+U is usually too narrow, so it needn't be nearer the real one than the gap without.", "r²SCAN+U can choose the wrong magnetic order, or give one to a crystal that really has none."], "caution": "Some of these results are doubtful; see the notes after them.", "values": {"curie_temperature_K": null}, "structure": {"cell": {"a": 5.658, "c": 7.915}, "sites": [["Tl", "1a", 0, 0, 0], ["U", "1b", 0, 0, 0.5], ["As", "2d", "1/3", "2/3", 0.2499], ["O", "2d", "1/3", "2/3", 0.0445], ["O", "6i", 0.174, 0.826, 0.3381]], "relaxed_in": "r²SCAN+U (U = 1 eV on uranium)", "starting_structure": "a calculated one from the Alexandria database"}, "ground_state": {"method": "r²SCAN+U", "program": "dft", "energy_above_hull_meV_per_atom": 37, "magnetic_order": "ferromagnetic", "kind_of_order_is_decided_in_this_method": false}, "notes_on_the_results": {"notes": ["Because of the f moments of U, none of the figures below is given as a value.", "They are fitted to E = −Σ J e·e over pairs of unit vectors, so a positive J favours parallel spins. There are 2 couplings, out to 7.9 Å, which take in those of longer bonds. Of the couplings, 1 is too small to tell from none, and taken as none. The fit misses the energies by 0.00 meV per spin, where those energies span 0.30 meV per spin. The spins are U 1.0 μB, by the orders' net moments. Spin–orbit coupling is left out, and the functional describes the f moments of U badly, so what follows may be far from the truth. One of the orders lies 0.30 meV per spin below the calculated order.", "The chief couplings in meV, each with the first atom's number of such neighbours: U–U −0.07 (6 at 5.66 Å).", "All of one atom's couplings add up to: U −0.44 meV.", "Cooled in UppASD, the model ends in a spiral or canted state, 0.33 meV per spin below this order. In that state the U–U pairs at 5.66 Å that are parallel in this order have a mean cosine of −0.50.", "In a classical Monte Carlo (UppASD) the cooled state orders at 0.27 K, against 0.85 K in mean field. That state isn't the collinear order that was calculated. In one direction its order has next to no stiffness, since its layers or chains are hardly coupled or since couplings cancel, and a lone layer or chain of such spins never quite orders. So the Monte Carlo's figure is only an estimate: the temperature at which the order spreads across the finite sample that was simulated, or across one of its layers. Whether and where the real crystal orders would depend on its anisotropy and on quantum fluctuations, which are left out. The Curie–Weiss temperature is −1.7 K for these classical spins.", "The remaining notes are on the crystal's structure and ground state.", "The magnetic order is undecided, since the lowest states are too close to rank with confidence.", "The gap depends on the order: in r²SCAN+U and on the same k-points, another state, with opposed spins and no net moment, has a gap that is 0.11 eV wider."]}, "run_times": {"this_property": ["r²SCAN+U single point, 4 runs (24 atoms, 24 k-points, spin-polarised): 15 to 29 s each on 16 vCPUs (Intel Xeon), summing to 94 s.", "r²SCAN+U single point, 2 runs (24 atoms, 36 k-points, spin-polarised): 32 to 39 s each on 4 vCPUs (Intel Xeon).", "UppASD, classical Heisenberg Monte Carlo temperature scan with the model's ground state (1 spin and 3 couplings per cell, supercells of some thousands of spins): 36 s on 16 vCPUs (Intel Xeon).", "Together these used 39 vCPU-minutes."]}}